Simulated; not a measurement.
{"formula": "LaAuSb2", "space_group": "P4/nmm", "property": "sound speeds, the Debye temperature, and rough estimates of the thermal conductivity", "method": {"name": "Christoffel's equation for sound, starting from the crystal as relaxed in BLYP", "program": "dft", "in_general": "The elastic constants, from strained cells in the ground state's own method, give the speeds and the Debye temperature. Cahill's model gives the conductivity of a glass, and Slack's formula a rough one for the crystal, with no scattering calculated and the anharmonicity guessed from Poisson's ratio. In our test on 51 measured crystals, with r²SCAN's elastic constants, Slack's was typically off by a factor of 2.6, either way. The ground state's own program gives the stresses. Our own scripts fit the elastic constants to them, and apply the published formulas."}, "values": {"longitudinal_sound_speed_of_a_polycrystal_in_km/s": null, "shear_sound_speed_of_a_polycrystal_in_km/s": null, "Debye_mean_of_the_sound_speeds_in_km/s": null, "highest_sound_speed_in_any_direction_in_km/s": null, "lowest_sound_speed_in_any_direction_in_km/s": null, "acoustic_impedance_of_a_polycrystal_in_MRayl": null, "Debye_temperature_from_the_elastic_constants_in_K": null, "least_lattice_thermal_conductivity_at_300_K_by_Cahill's_model_in_W/(m_K)": null, "lattice_thermal_conductivity_at_300_K_by_Slack's_formula_in_W/(m_K)": null}, "structure": {"origin_choice": 2, "cell": {"a": 4.578, "c": 10.951}, "sites": [["La", "2c", 0.25, 0.25, 0.2535], ["Au", "2a", 0.75, 0.25, 0], ["Sb", "2b", 0.75, 0.25, 0.5], ["Sb", "2c", 0.25, 0.25, 0.8292]], "relaxed_in": "BLYP", "starting_structure": "a measured one from the Crystallography Open Database"}, "notes_on_the_results": {"notes": ["Sound, from the elastic constants by the DFT code's BLYP: not settled. Two cells with opposite strains lie on average 2.41 meV per atom lower than they would if their stress were linear in the strain, so the stresses give no reliable elastic constants. That happens where a strain of that size tips the atoms towards another arrangement."]}, "run_times": {"this_calculation": ["BLYP relaxation in a fixed cell for the elastic constants, 5 runs (8 atoms, 1,575 k-points): from 16 s (3 steps) to 3.2 min (12 steps) on 16 vCPUs (AMD EPYC), summing to 7.0 min.", "BLYP single point for the elastic constants (8 atoms, 1,575 k-points): 38 s on 4 vCPUs (Intel Xeon).", "Together these used 1.9 vCPU-hours."]}}